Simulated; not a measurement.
{"material": "amorphous Y₂O₃ on GaP", "family": "amorphous insulators on silicon, germanium and other cubic channels", "design": {"channel": "GaP", "host": "Y", "guest": null, "share": 0.2, "nitrogen": 0}, "what": "one periodic stack of amorphous Y₂O₃ and GaP(001), with two interfaces", "formula": "Ga48Y46O81P40", "method": "A stack is periodic, with two abrupt interfaces on GaP(001), and has no native oxide, interlayer, hydrogen or fixed charge. Both of the channel's faces end in Ga. The insulator has just enough extra anions to take the electrons of the faces' cut bonds. The insulator was melted and quenched between the faces by the learned potential PET-MAD, with every mass set to 25 u, under restraints that keep the channel whole, its back bonds free of anions, the anions apart and the film unpolarised. Then r²SCAN relaxed it for up to about eight steps at one k-point, with the channel's inner planes held, and lined up the two sides by the potentials at their atoms. The insulator's edges are medians over 6 cells of the glass alone, which PET-MAD quenched and r²SCAN relaxed. They are from PBE0 with 1/ε∞ of exact exchange, in one snapshot of PET-MAD's zero-point and 300 K vibrations. The channel's edges are HSE06's at r²SCAN's lattice, with the valence edge raised as spin–orbit coupling raises r²SCAN's. The code is our DFT code, but for the channel's lattice and spin–orbit shift and the glass's ε∞, which are VASP's.", "check_against_measurements": {"summary": "This method failed its check, against internal photoemission from one group on 12 channels and photoemission from seven groups on silicon. Between channels, a change in the insulator's conduction edge over the channel's valence edge was 0.68 eV off (root mean square), where 0.5 was allowed and predicting no change gives 0.70. A change of insulator was 0.69 eV off for electrons, against 0.64, and 0.87 for holes, against 0.92. Without silica, both were about twice as far off as predicting no change. Against internal photoemission, the conduction edges of insulators other than silica lay 0.5 eV too low on silicon, on average, and 0.5 eV too high on germanium. Barriers for holes were 0.7 eV too high on average, and Al₂O₃'s and HfO₂'s on silicon 0.9 to 2.3 eV too high. Nine of the alloy channels weren't compared, SiGe among them. The channel's gap, which the barrier for electrons subtracts, is unchecked, as are the density, the permittivity and the bonds.", "properties": {}}, "caveats": ["The potential feels no long-range field, and it sets where the ions near the interface end up, and so the interface's dipole. Melting eight pairs again in r²SCAN moved their mean barriers by up to 0.7 eV, and the standard errors leave that out.", "A stack has a gap if r²SCAN gives it over 0.3 eV at its one k-point. The others are averaged in, and the mean is unsound if they are the majority.", "By our own rule, a cell is partly crystallised if its cations' strongest Bragg peak is over half a perfect crystal's. Glassy ones have 0.15 to 0.4 of it, and some lie between.", "The hybrid's gaps of these glasses can miss those of real films by about 2 eV either way. Silica's is 9.9 eV against a measured 8.9 (Afanas'ev and Stesmans, 2000)."], "this_stack": {"electron_barrier_ev": 0.883, "hole_barrier_ev": 2.343, "r2scan_gap_at_one_k_point_ev": 2.152}, "mean_of_all_stacks": {"electron_barrier_ev": 0.975, "hole_barrier_ev": 2.251, "percent_with_a_gap": 100.0}, "partly_crystallised": false, "strongest_bragg_peak_of_the_cations": 0.463, "mean_atom_of_the_channel_faces": {"bonds_to_insulator_anions": 1.938, "bonds_to_insulator_cations": 0.0, "bonds_along_the_face": 0.0, "share_with_under_four_bonds": 0.062}, "largest_force_left_ev_angstrom": 0.085, "quench_ps": 13.8, "structure_from_learned_potential": {"lattice_angstrom": [[10.9, 0.0, 0.0], [0.0, 10.9, 0.0], [0.0, 0.0, 33.119]], "sites_fractional": [["Ga", 0.0028, 0.9825, 0.4155], ["Ga", 0.2654, 0.271, 0.4117], ["Ga", 0.0346, 0.5404, 0.4187], ["Ga", 0.2643, 0.7633, 0.4071], ["Ga", 0.4855, 0.9951, 0.41], ["Ga", 0.699, 0.2182, 0.4146], ["Ga", 0.4909, 0.482, 0.4105], ["Ga", 0.7544, 0.7743, 0.4134], ["P", 0.1259, 0.3887, 0.374], ["P", 0.3649, 0.1248, 0.37], ["P", 0.1287, 0.8801, 0.3692], ["P", 0.38, 0.6237, 0.3699], ["P", 0.622, 0.3684, 0.3687], ["P", 0.8747, 0.1278, 0.3782], ["P", 0.6196, 0.8768, 0.3702], ["P", 0.8736, 0.6258, 0.3767], ["Ga", 0.9973, 0.2542, 0.3332], ["Ga", 0.249, 0.0023, 0.3276], ["Ga", 0.9965, 0.7482, 0.3309], ["Ga", 0.2502, 0.5015, 0.3291], ["Ga", 0.4961, 0.2473, 0.3285], ["Ga", 0.7549, 0.0042, 0.3313], ["Ga", 0.5011, 0.7492, 0.3285], ["Ga", 0.7523, 0.4985, 0.3312], ["P", 0.125, 0.125, 0.288], ["P", 0.375, 0.375, 0.288], ["P", 0.125, 0.625, 0.288], ["P", 0.375, 0.875, 0.288], ["P", 0.625, 0.125, 0.288], ["P", 0.875, 0.375, 0.288], ["P", 0.625, 0.625, 0.288], ["P", 0.875, 0.875, 0.288], ["Ga", 0.0, 0.0, 0.2468], ["Ga", 0.25, 0.25, 0.2468], ["Ga", 0.0, 0.5, 0.2468], ["Ga", 0.25, 0.75, 0.2468], ["Ga", 0.5, 0.0, 0.2468], ["Ga", 0.75, 0.25, 0.2468], ["Ga", 0.5, 0.5, 0.2468], ["Ga", 0.75, 0.75, 0.2468], ["P", 0.125, 0.375, 0.2057], ["P", 0.375, 0.125, 0.2057], ["P", 0.125, 0.875, 0.2057], ["P", 0.375, 0.625, 0.2057], ["P", 0.625, 0.375, 0.2057], ["P", 0.875, 0.125, 0.2057], ["P", 0.625, 0.875, 0.2057], ["P", 0.875, 0.625, 0.2057], ["Ga", 0.0, 0.25, 0.1646], ["Ga", 0.25, 0.0, 0.1646], ["Ga", 0.0, 0.75, 0.1646], ["Ga", 0.25, 0.5, 0.1646], ["Ga", 0.5, 0.25, 0.1646], ["Ga", 0.75, 0.0, 0.1646], ["Ga", 0.5, 0.75, 0.1646], ["Ga", 0.75, 0.5, 0.1646], ["P", 0.125, 0.125, 0.1234], ["P", 0.375, 0.375, 0.1234], ["P", 0.125, 0.625, 0.1234], ["P", 0.375, 0.875, 0.1234], ["P", 0.625, 0.125, 0.1234], ["P", 0.875, 0.375, 0.1234], ["P", 0.625, 0.625, 0.1234], ["P", 0.875, 0.875, 0.1234], ["Ga", 0.0076, 0.992, 0.0822], ["Ga", 0.2521, 0.2477, 0.0823], ["Ga", 0.0013, 0.4995, 0.0828], ["Ga", 0.257, 0.7436, 0.0795], ["Ga", 0.5005, 0.0016, 0.0822], ["Ga", 0.7533, 0.2459, 0.0828], ["Ga", 0.5043, 0.499, 0.0801], ["Ga", 0.7553, 0.7442, 0.0808], ["P", 0.1362, 0.3842, 0.0435], ["P", 0.3751, 0.1244, 0.0398], ["P", 0.1221, 0.8601, 0.038], ["P", 0.3913, 0.6255, 0.0349], ["P", 0.6276, 0.3639, 0.04], ["P", 0.8989, 0.1355, 0.0424], ["P", 0.6299, 0.8774, 0.0404], ["P", 0.8765, 0.6107, 0.0377], ["Ga", 0.0157, 0.2782, 0.9983], ["Ga", 0.2634, 0.9794, 0.0021], ["Ga", 0.0267, 0.7018, 0.9954], ["Ga", 0.2594, 0.4938, 0.9963], ["Ga", 0.4829, 0.2677, 0.9972], ["Ga", 0.7682, 0.009, 0.01], ["Ga", 0.5012, 0.7726, 0.9923], ["Ga", 0.775, 0.4538, 0.9974], ["O", 0.5387, 0.2303, 0.7771], ["O", 0.4724, 0.6907, 0.5398], ["O", 0.8067, 0.034, 0.5385], ["O", 0.0526, 0.9715, 0.4702], ["Y", 0.1194, 0.7236, 0.5018], ["O", 0.2793, 0.4047, 0.6164], ["O", 0.7745, 0.2022, 0.6016], ["O", 0.4292, 0.119, 0.5255], ["Y", 0.639, 0.0624, 0.7416], ["O", 0.3833, 0.8661, 0.4382], ["O", 0.782, 0.0157, 0.9568], ["O", 0.7566, 0.7256, 0.6249], ["O", 0.583, 0.7851, 0.9436], ["O", 0.7033, 0.3148, 0.4588], ["Y", 0.813, 0.188, 0.8291], ["Y", 0.9945, 0.3361, 0.7607], ["Y", 0.1166, 0.7308, 0.6695], ["Y", 0.5105, 0.7323, 0.4776], ["Y", 0.901, 0.6487, 0.584], ["Y", 0.4693, 0.1194, 0.832], ["Y", 0.7983, 0.8927, 0.667], ["O", 0.1087, 0.2535, 0.9535], ["Y", 0.2892, 0.8791, 0.9139], ["O", 0.9902, 0.4774, 0.4679], ["Y", 0.301, 0.2021, 0.9271], ["O", 0.1559, 0.1655, 0.5437], ["O", 0.1908, 0.3866, 0.7762], ["O", 0.9978, 0.1893, 0.8012], ["Y", 0.39, 0.5111, 0.6585], ["O", 0.9506, 0.4027, 0.7003], ["Y", 0.1246, 0.0582, 0.6657], ["O", 0.7992, 0.0175, 0.7868], ["O", 0.236, 0.8648, 0.5284], ["Y", 0.3444, 0.5398, 0.5628], ["O", 0.8389, 0.758, 0.7966], ["Y", 0.6283, 0.1064, 0.5621], ["O", 0.7938, 0.3178, 0.8802], ["O", 0.1112, 0.4548, 0.8781], ["O", 0.3703, 0.8678, 0.9775], ["Y", 0.0887, 0.6447, 0.9], ["O", 0.4161, 0.0123, 0.8899], ["O", 0.6759, 0.0617, 0.6705], ["Y", 0.6485, 0.3789, 0.7451], ["O", 0.6527, 0.0798, 0.8599], ["O", 0.7013, 0.8692, 0.7218], ["Y", 0.23, 0.049, 0.4969], ["O", 0.4313, 0.2977, 0.8731], ["O", 0.5117, 0.2132, 0.6086], ["O", 0.3742, 0.5214, 0.8155], ["O", 0.6325, 0.5467, 0.877], ["O", 0.7764, 0.5166, 0.5608], ["O", 0.3869, 0.7324, 0.7474], ["Y", 0.5885, 0.7385, 0.7533], ["Y", 0.3024, 0.9224, 0.754], ["O", 0.9542, 0.3177, 0.5308], ["Y", 0.8072, 0.4138, 0.5028], ["O", 0.6381, 0.2952, 0.5358], ["O", 0.3452, 0.3685, 0.5292], ["O", 0.8186, 0.4047, 0.7915], ["Y", 0.8266, 0.2144, 0.6683], ["Y", 0.1114, 0.0576, 0.8327], ["O", 0.7608, 0.2266, 0.7311], ["O", 0.9469, 0.7507, 0.9486], ["O", 0.9343, 0.7513, 0.6993], ["O", 0.6968, 0.7853, 0.468], ["Y", 0.1044, 0.389, 0.6575], ["Y", 0.9318, 0.9389, 0.9146], ["O", 0.1021, 0.8611, 0.6199], ["O", 0.2913, 0.0604, 0.6214], ["Y", 0.5604, 0.723, 0.5976], ["O", 0.8919, 0.3593, 0.9714], ["Y", 0.4629, 0.634, 0.8574], ["O", 0.944, 0.1027, 0.8757], ["Y", 0.3271, 0.2241, 0.5786], ["Y", 0.3062, 0.5468, 0.754], ["O", 0.5367, 0.1948, 0.9495], ["Y", 0.7501, 0.671, 0.9225], ["Y", 0.7852, 0.5815, 0.8261], ["O", 0.9419, 0.7544, 0.5283], ["O", 0.7234, 0.4016, 0.6616], ["Y", 0.2821, 0.8751, 0.5924], ["O", 0.3509, 0.6966, 0.6202], ["O", 0.2161, 0.5549, 0.6909], ["O", 0.5323, 0.9498, 0.7896], ["O", 0.4324, 0.4217, 0.7204], ["O", 0.1954, 0.8964, 0.6998], ["O", 0.5752, 0.113, 0.4388], ["O", 0.895, 0.6195, 0.878], ["Y", 0.3369, 0.2355, 0.7425], ["O", 0.0201, 0.2177, 0.6303], ["O", 0.2931, 0.11, 0.7951], ["Y", 0.7044, 0.8912, 0.8268], ["O", 0.4236, 0.0687, 0.7145], ["O", 0.6045, 0.7101, 0.8179], ["O", 0.1835, 0.2075, 0.8738], ["O", 0.8752, 0.8805, 0.4281], ["O", 0.3574, 0.3677, 0.9726], ["O", 0.2017, 0.2192, 0.4603], ["Y", 0.1339, 0.3642, 0.5052], ["Y", 0.8558, 0.8986, 0.4944], ["O", 0.1804, 0.233, 0.6995], ["O", 0.1142, 0.9151, 0.7836], ["Y", 0.2556, 0.3731, 0.8416], ["O", 0.2984, 0.6907, 0.8907], ["O", 0.1657, 0.5612, 0.5346], ["O", 0.3949, 0.3596, 0.4335], ["O", 0.6856, 0.5024, 0.954], ["O", 0.103, 0.8749, 0.8858], ["O", 0.5193, 0.5227, 0.6077], ["Y", 0.5, 0.2768, 0.4872], ["Y", 0.933, 0.882, 0.756], ["O", 0.1436, 0.5983, 0.9689], ["Y", 0.8334, 0.5621, 0.6831], ["Y", 0.6093, 0.9976, 0.9201], ["Y", 0.9495, 0.1634, 0.5689], ["O", 0.6854, 0.5761, 0.7314], ["O", 0.5228, 0.9228, 0.6017], ["Y", 0.662, 0.3813, 0.5981], ["Y", 0.6213, 0.3623, 0.9065], ["Y", 0.9946, 0.2995, 0.9024], ["O", 0.1526, 0.6657, 0.4377], ["Y", 0.4834, 0.0603, 0.6502], ["O", 0.2164, 0.0325, 0.9521], ["O", 0.5403, 0.5567, 0.4566], ["O", 0.7583, 0.8628, 0.8905], ["O", 0.933, 0.0262, 0.6877], ["O", 0.9974, 0.5696, 0.6355]]}, "structure_after_r2scan": {"lattice_angstrom": [[10.9, 0.0, 0.0], [0.0, 10.9, 0.0], [0.0, 0.0, 33.119]], "sites_fractional": [["Ga", 0.0012, 0.9814, 0.416], ["Ga", 0.265, 0.2716, 0.412], ["Ga", 0.0338, 0.5413, 0.4189], ["Ga", 0.2636, 0.7625, 0.4071], ["Ga", 0.484, 0.9934, 0.41], ["Ga", 0.6957, 0.2168, 0.4152], ["Ga", 0.4911, 0.4823, 0.4108], ["Ga", 0.7527, 0.7748, 0.4137], ["P", 0.1254, 0.3893, 0.3741], ["P", 0.3639, 0.1249, 0.3701], ["P", 0.128, 0.8802, 0.3693], ["P", 0.3798, 0.6231, 0.3698], ["P", 0.6223, 0.3681, 0.369], ["P", 0.8734, 0.1275, 0.3787], ["P", 0.6192, 0.8768, 0.3698], ["P", 0.8726, 0.6264, 0.3767], ["Ga", 0.9971, 0.254, 0.3334], ["Ga", 0.2486, 0.0017, 0.3275], ["Ga", 0.9961, 0.7481, 0.3311], ["Ga", 0.2499, 0.5009, 0.3292], ["Ga", 0.4962, 0.2476, 0.3288], ["Ga", 0.7549, 0.0041, 0.3314], ["Ga", 0.5007, 0.7488, 0.3285], ["Ga", 0.7523, 0.4981, 0.3312], ["P", 0.125, 0.125, 0.288], ["P", 0.375, 0.375, 0.288], ["P", 0.125, 0.625, 0.288], ["P", 0.375, 0.875, 0.288], ["P", 0.625, 0.125, 0.288], ["P", 0.875, 0.375, 0.288], ["P", 0.625, 0.625, 0.288], ["P", 0.875, 0.875, 0.288], ["Ga", 0.0, 0.0, 0.2468], ["Ga", 0.25, 0.25, 0.2468], ["Ga", 0.0, 0.5, 0.2468], ["Ga", 0.25, 0.75, 0.2468], ["Ga", 0.5, 0.0, 0.2468], ["Ga", 0.75, 0.25, 0.2468], ["Ga", 0.5, 0.5, 0.2468], ["Ga", 0.75, 0.75, 0.2468], ["P", 0.125, 0.375, 0.2057], ["P", 0.375, 0.125, 0.2057], ["P", 0.125, 0.875, 0.2057], ["P", 0.375, 0.625, 0.2057], ["P", 0.625, 0.375, 0.2057], ["P", 0.875, 0.125, 0.2057], ["P", 0.625, 0.875, 0.2057], ["P", 0.875, 0.625, 0.2057], ["Ga", 0.0, 0.25, 0.1646], ["Ga", 0.25, 0.0, 0.1646], ["Ga", 0.0, 0.75, 0.1646], ["Ga", 0.25, 0.5, 0.1646], ["Ga", 0.5, 0.25, 0.1646], ["Ga", 0.75, 0.0, 0.1646], ["Ga", 0.5, 0.75, 0.1646], ["Ga", 0.75, 0.5, 0.1646], ["P", 0.125, 0.125, 0.1234], ["P", 0.375, 0.375, 0.1234], ["P", 0.125, 0.625, 0.1234], ["P", 0.375, 0.875, 0.1234], ["P", 0.625, 0.125, 0.1234], ["P", 0.875, 0.375, 0.1234], ["P", 0.625, 0.625, 0.1234], ["P", 0.875, 0.875, 0.1234], ["Ga", 0.0064, 0.9926, 0.0819], ["Ga", 0.2515, 0.2484, 0.0823], ["Ga", 0.0002, 0.5001, 0.0827], ["Ga", 0.2562, 0.7441, 0.0793], ["Ga", 0.5002, 0.0017, 0.082], ["Ga", 0.7529, 0.2461, 0.0824], ["Ga", 0.5033, 0.4993, 0.08], ["Ga", 0.7547, 0.745, 0.0807], ["P", 0.1351, 0.3845, 0.0434], ["P", 0.3741, 0.1249, 0.0397], ["P", 0.1206, 0.8603, 0.0377], ["P", 0.3897, 0.6261, 0.0348], ["P", 0.6256, 0.3639, 0.0399], ["P", 0.899, 0.1367, 0.0417], ["P", 0.629, 0.8777, 0.04], ["P", 0.8742, 0.6109, 0.0376], ["Ga", 0.0141, 0.2801, 0.9977], ["Ga", 0.2619, 0.9806, 0.0017], ["Ga", 0.0242, 0.7017, 0.995], ["Ga", 0.2568, 0.4946, 0.9961], ["Ga", 0.4799, 0.2684, 0.9967], ["Ga", 0.7659, 0.0112, 0.0093], ["Ga", 0.4993, 0.7735, 0.9918], ["Ga", 0.7723, 0.4548, 0.9972], ["O", 0.5356, 0.2309, 0.7761], ["O", 0.4705, 0.6907, 0.5398], ["O", 0.8041, 0.0334, 0.5393], ["O", 0.0514, 0.97, 0.4707], ["Y", 0.1173, 0.7275, 0.5016], ["O", 0.2756, 0.4065, 0.616], ["O", 0.7713, 0.2039, 0.6014], ["O", 0.4255, 0.1217, 0.5258], ["Y", 0.635, 0.0632, 0.7414], ["O", 0.3826, 0.8643, 0.4379], ["O", 0.7786, 0.0161, 0.956], ["O", 0.7539, 0.7263, 0.6249], ["O", 0.5793, 0.7851, 0.9427], ["O", 0.6992, 0.314, 0.4593], ["Y", 0.8095, 0.1874, 0.8289], ["Y", 0.9896, 0.3383, 0.7606], ["Y", 0.1128, 0.7321, 0.6693], ["Y", 0.5082, 0.7323, 0.4777], ["Y", 0.8987, 0.6501, 0.5839], ["Y", 0.4658, 0.1201, 0.8315], ["Y", 0.7934, 0.893, 0.6669], ["O", 0.1074, 0.2573, 0.9527], ["Y", 0.2869, 0.8789, 0.914], ["O", 0.9874, 0.477, 0.4676], ["Y", 0.2983, 0.2041, 0.9267], ["O", 0.1522, 0.1689, 0.5439], ["O", 0.1872, 0.3872, 0.7754], ["O", 0.9945, 0.1921, 0.8013], ["Y", 0.386, 0.5128, 0.6584], ["O", 0.9471, 0.4052, 0.7003], ["Y", 0.1216, 0.0595, 0.665], ["O", 0.7958, 0.0175, 0.7866], ["O", 0.2348, 0.867, 0.5286], ["Y", 0.3416, 0.5408, 0.5629], ["O", 0.8342, 0.7585, 0.796], ["Y", 0.6263, 0.1089, 0.5624], ["O", 0.7925, 0.3164, 0.8802], ["O", 0.1086, 0.4561, 0.8772], ["O", 0.3683, 0.8685, 0.9773], ["Y", 0.0853, 0.6459, 0.8998], ["O", 0.4136, 0.0101, 0.8886], ["O", 0.6718, 0.0627, 0.6704], ["Y", 0.6472, 0.3793, 0.7436], ["O", 0.6493, 0.08, 0.8591], ["O", 0.6974, 0.8697, 0.7219], ["Y", 0.2271, 0.051, 0.4976], ["O", 0.4268, 0.297, 0.8726], ["O", 0.5088, 0.2147, 0.6086], ["O", 0.3695, 0.5215, 0.815], ["O", 0.6303, 0.5444, 0.8766], ["O", 0.7746, 0.5171, 0.5614], ["O", 0.383, 0.7333, 0.7466], ["Y", 0.5839, 0.7397, 0.7535], ["Y", 0.2989, 0.9238, 0.7536], ["O", 0.9502, 0.3187, 0.5305], ["Y", 0.8032, 0.4151, 0.5028], ["O", 0.6349, 0.2979, 0.5362], ["O", 0.3424, 0.3704, 0.5292], ["O", 0.8146, 0.4067, 0.7908], ["Y", 0.8239, 0.2136, 0.6681], ["Y", 0.1075, 0.0589, 0.8325], ["O", 0.7604, 0.2259, 0.7312], ["O", 0.942, 0.7497, 0.9484], ["O", 0.9302, 0.7526, 0.699], ["O", 0.6938, 0.7878, 0.4682], ["Y", 0.1007, 0.3905, 0.6574], ["Y", 0.9276, 0.9378, 0.9139], ["O", 0.1017, 0.8602, 0.6193], ["O", 0.2883, 0.0618, 0.6209], ["Y", 0.5572, 0.7225, 0.5977], ["O", 0.8894, 0.3608, 0.9714], ["Y", 0.4595, 0.6311, 0.8574], ["O", 0.9406, 0.1003, 0.8748], ["Y", 0.3239, 0.2264, 0.5786], ["Y", 0.3024, 0.547, 0.7535], ["O", 0.5327, 0.195, 0.9488], ["Y", 0.7471, 0.6706, 0.9223], ["Y", 0.78, 0.5819, 0.826], ["O", 0.9395, 0.7553, 0.5281], ["O", 0.7191, 0.4006, 0.6625], ["Y", 0.2826, 0.8759, 0.5925], ["O", 0.3501, 0.6977, 0.6206], ["O", 0.2121, 0.556, 0.6905], ["O", 0.529, 0.9498, 0.789], ["O", 0.4277, 0.4223, 0.72], ["O", 0.191, 0.8981, 0.6997], ["O", 0.5727, 0.1112, 0.4388], ["O", 0.8913, 0.6198, 0.8775], ["Y", 0.3335, 0.2366, 0.742], ["O", 0.0158, 0.2189, 0.6302], ["O", 0.2896, 0.112, 0.7946], ["Y", 0.7, 0.8915, 0.8265], ["O", 0.4198, 0.069, 0.7143], ["O", 0.6003, 0.7091, 0.818], ["O", 0.1788, 0.2085, 0.8734], ["O", 0.8748, 0.8787, 0.4282], ["O", 0.3553, 0.3689, 0.9722], ["O", 0.2019, 0.2212, 0.4608], ["Y", 0.1302, 0.3658, 0.5051], ["Y", 0.8532, 0.8996, 0.4945], ["O", 0.1785, 0.2334, 0.6984], ["O", 0.1102, 0.9168, 0.7836], ["Y", 0.2513, 0.3727, 0.8408], ["O", 0.295, 0.6913, 0.8899], ["O", 0.1644, 0.5642, 0.5336], ["O", 0.3949, 0.3598, 0.4333], ["O", 0.6825, 0.502, 0.9536], ["O", 0.0999, 0.8727, 0.8863], ["O", 0.5156, 0.5233, 0.6076], ["Y", 0.4964, 0.279, 0.4877], ["Y", 0.9285, 0.8831, 0.7557], ["O", 0.1418, 0.5996, 0.9686], ["Y", 0.8296, 0.5635, 0.6828], ["Y", 0.6057, 0.9967, 0.9193], ["Y", 0.9463, 0.1651, 0.5688], ["O", 0.6809, 0.5779, 0.7308], ["O", 0.5179, 0.9221, 0.6022], ["Y", 0.6591, 0.3827, 0.5985], ["Y", 0.6205, 0.3613, 0.9068], ["Y", 0.9934, 0.2992, 0.9012], ["O", 0.1517, 0.666, 0.438], ["Y", 0.4794, 0.0615, 0.6501], ["O", 0.2149, 0.0341, 0.9517], ["O", 0.5399, 0.5563, 0.4571], ["O", 0.7542, 0.8622, 0.8898], ["O", 0.9293, 0.0263, 0.6864], ["O", 0.9939, 0.5713, 0.6356]]}, "definitions": "The barrier for holes is the channel's valence edge less the insulator's, and that for electrons is the insulator's conduction edge less the channel's. By our own rule, the glass's valence edge passes over one filled level for every 20 anions, which in oxides usually puts it 0.2 to 0.7 eV under the highest, and with nitrogen can put it further. Its conduction edge passes over up to as many empty levels that are spread over fewer than ten atoms.", "run_times": ["r²SCAN and HSE06 on the channel's crystal in our DFT code (8 atoms): 15 s on 16 vCPUs (AMD EPYC).", "melt, quench and vibrations of the glass with PET-MAD, 6 runs (100 atoms): 794 to 1,457 s each on 4 vCPUs (AMD EPYC, Intel Xeon).", "r²SCAN relaxation of the glass in our DFT code, 6 runs (100 atoms): 71 to 793 s each on 16 vCPUs (AMD EPYC, Intel Xeon).", "levels of the glass in our DFT code, once with HSE06 and twice with dielectric-dependent PBE0, 6 runs (100 atoms): 268 to 374 s each on 16 vCPUs (AMD EPYC, Intel Xeon).", "melt and quench of the insulator on the channel with PET-MAD, 10 runs (215 atoms): 525 to 1,135 s each on 16 vCPUs (AMD EPYC, Intel Xeon).", "r²SCAN relaxation of the stack in our DFT code, 10 runs (215 atoms): 149 to 387 s each on 16 vCPUs (AMD EPYC, Intel Xeon)."]}